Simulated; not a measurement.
{"formula": "BaDyIO6", "space_group": "P312", "property": "Bader charges", "method": {"name": "r²SCAN, with Bader's analysis of the density", "program": "our DFT code", "known_error": "In our tests on ten compounds of lanthanides with 4f in the core, our DFT code's charge on the lanthanide was 0.03 to 0.08 e higher than VASP's, and no other element's differed by more."}, "notes": ["A Bader charge is not an oxidation state: in a salt it's usually smaller, and in an alloy it also counts how the atoms share the space.", "Our own script averages the atoms' charges, and gives any maximum of the density on a bond between two like atoms of a non-metal or metalloid to those atoms.", "The values leave out spin–orbit coupling.", "The remaining notes are on the crystal's structure and ground state.", "Dy is calculated as trivalent, with its 4f electrons held in the core, so their moment and levels are left out. Its PAW file is pslibrary's, regenerated with an added f projector that was set by agreement with VASP.", "The gap in r²SCAN is usually too narrow, but the 4f levels that are left out, above all Pr's and Tb's, can really lie inside a wide gap, and make the real one narrower still.", "The ground state's values with spin–orbit coupling are our DFT code's without it, plus the changes that VASP finds in r²SCAN, since our DFT code can't add it with our PAW files that hold 4f electrons in the core."], "values": {"mean_charges_e": {"Ba": 1.71, "Dy": 2.22, "I": 3.64, "O": -1.26}, "mean_basin_volumes_Å3": {"Ba": 26.6, "Dy": 14.2, "I": 8.4, "O": 16.9}}, "structure": {"cell": {"a": 5.626, "c": 5.535}, "sites": [["Ba", "1a", 0, 0, 0], ["Dy", "1d", "1/3", "2/3", 0.5], ["I", "1f", "2/3", "1/3", 0.5], ["O", "6l", 0.4017, 0.0487, 0.6952]], "relaxed_in": "r²SCAN", "starting_structure": "a calculated one from the Alexandria database"}, "ground_state": {"method": "r²SCAN", "program": "our DFT code", "energy_above_hull_meV_per_atom": 0, "magnetic_order_without_4f_moments": "none"}, "run_times": {"this_property": ["Our DFT code, r²SCAN single point with Bader charges (9 atoms, 7×7×7 k-mesh): 44 s on 4 vCPUs (Intel Xeon)."]}}